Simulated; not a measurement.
{"formula": "Sm5Tl3", "space_group": "I4/mcm", "property": "electron–phonon coupling and superconductivity", "method": {"name": "An attempt at harmonic phonons and their coupling to the electrons by linear response in r²SCAN, without spin–orbit coupling", "program": "our DFT code", "known_error": "In our tests, several metals that have been made had an imaginary phonon in PBEsol, and of the 48 that didn't, three had one in r²SCAN."}, "notes": ["The run wasn't on the structure given, but on the one to which it relaxes again in r²SCAN without moments.", "The remaining notes are on the crystal's structure and ground state.", "Sm is calculated as trivalent, with its 4f electrons held in the core, so their moment and levels are left out. Its PAW file is pslibrary's, regenerated with an added f projector that was set by agreement with VASP.", "The ground state's values with spin–orbit coupling are our DFT code's without it, plus the changes that VASP finds in r²SCAN, since our DFT code can't add it with our PAW files that hold 4f electrons in the core."], "caution": "The crystal's structure or ground state is in some doubt; see the notes after the results.", "values": {"electron_phonon_coupling_lambda": null, "superconducting_temperature_without_4f_moments_K": null}, "structure": {"cell": {"a": 12.39, "c": 6.23}, "sites": [["Sm", "4b", 0, 0.5, 0.25], ["Sm", "16k", 0.0851, 0.217, 0], ["Tl", "4a", 0, 0, 0.25], ["Tl", "8h", 0.1599, 0.6599, 0]], "relaxed_in": "r²SCAN", "starting_structure": "a calculated one from the Materials Project"}, "ground_state": {"method": "r²SCAN", "program": "our DFT code", "energy_above_hull_meV_per_atom": 0, "magnetic_order_without_4f_moments": "ferromagnetic", "kind_of_order_is_decided_in_this_method": false}, "notes_on_the_results": {"notes": ["No value is given. The ground state has moments, which a run in PBEsol didn't keep, and this calculation is of the crystal without them.", "Its phonons are real at the calculated wavevectors but come out imaginary between them, as they do in a crystal that is nearly unstable, or on a mesh that is too coarse. One such is 1.4i meV, which may be a real instability or the interpolation's fault. No larger mesh was tried, by our limits on a calculation's memory and time.", "The remaining notes are on the crystal's structure and ground state.", "Learned potentials relaxed some other structures of this formula and put them higher, and DFT didn't calculate them, so one may still be lower.", "The magnetic order is undecided, since the lowest states are too close to rank with confidence. DFT often gives a metal weak moments, outside its 4f shells, that the real one lacks, so this one's may not be real. In the real crystal, ordered 4f spins can induce such weak moments, and set their order."]}, "run_times": {"this_property": ["Our DFT code, r²SCAN single point, 2 runs (16 atoms): 17 s (24 k-points) and 19 s (180 k-points) on 4 vCPUs.", "Our DFT code, r²SCAN relaxation (16 atoms, 81 k-points, 4 steps): 15 s on 16 vCPUs (Intel Xeon).", "Our DFT code, r²SCAN DFPT electron–phonon coupling with its ground state, Boltzmann resistivity and Eliashberg equations, completed despite an imaginary phonon (16 atoms, 81 k-points, 3-point q-mesh, 1,536-point fine k- and q-mesh): 2.9 h on 60 vCPUs (Intel Xeon).", "Together these used 176 vCPU-hours."]}}